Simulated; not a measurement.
{"formula": "AgCu2NbSe4", "space_group": "P-42m", "property": "quasiparticle band gap", "method": {"name": "G₀W₀ from r²SCAN with the DFT code's correction for the incomplete basis, without phonons or spin–orbit coupling, but for the values that name the coupling", "program": "The DFT code, with the basis correction from", "known_error": "In our tests on 40 compounds of Cu, G₀W₀ from r²SCAN with the basis correction and the self-energy's diagonal alone missed 26 measured band gaps by 0.3 eV on average (by 14% in the median) and by 0.8 at worst, and was too wide in 6 and too narrow in 20. It lay from 0.19 eV below to 0.78 eV above the 14 measured optical gaps, which excitons can lower, and differed from them by 7% in the median. Spin–orbit coupling was included in those tests."}, "notes": ["For the gap with spin–orbit coupling, each band edge is moved as the coupling moves it in r²SCAN."], "structure": {"cell": {"a": 5.649, "c": 6.034}, "sites": [["Ag", "1a", 0, 0, 0], ["Cu", "2f", 0.5, 0, 0.5], ["Nb", "1c", 0, 0, 0.5], ["Se", "4n", 0.2566, 0.2566, 0.274]], "relaxed_in": "r²SCAN+rVV10", "starting_structure": "a calculated one, made by putting other elements into a structure from the Materials Project or the Crystallography Open Database and relaxing it with the learned potential PET-OMat"}, "values": {"band_gap_eV": 2.23, "gap_type": "indirect", "valence_top_at": "A", "conduction_bottom_at": "Z", "least_direct_gap_eV": 2.75, "least_direct_gap_at": "Z", "numerical_error_eV": 0.25, "quasiparticle_weight_at_valence_top": 0.74, "quasiparticle_weight_at_conduction_bottom": 0.75, "gap_between_the_same_states_in_r²SCAN_eV": 1.42, "gap_between_the_same_states_with_bare_exchange_eV": 9.2, "band_gap_with_spin_orbit_eV": 2.21, "least_direct_gap_with_spin_orbit_eV": 2.73}, "ground_state": {"method": "r²SCAN+rVV10", "program": "dft", "energy_above_hull_meV_per_atom": 0, "band_gap_eV": 1.4, "magnetic_order": "none"}, "notes_on_the_results": {"notes": ["G₀W₀ starts from r²SCAN without rVV10, whose gap on this structure is 1.42 eV.", "On 64 k-points, with the screening and the empty bands cut off at 100 eV, G₀W₀'s gap is an unconverged 2.12 eV between the final edge states. Extrapolating the mesh, from 32 and 64 points, changes that by 0.00 eV. The DFT code's own correction for the incomplete basis, taken from two further runs on that finer mesh, one without it and one with it and with the program's own choice of bands and screening cutoff, changes it by +0.11 eV. The numerical error is about ±0.25 eV, mostly from the basis. The basis's share of that error isn't measured for this crystal, but is taken as 40% of the correction, and at least 0.25 eV.", "The compact d levels of Ag and Cu converge very slowly with the basis in GW, so where they form a band edge, the gap rests on the DFT code's correction for that basis, and may be off by a few tenths of an eV.", "As is usual, this G₀W₀ takes only the self-energy's diagonal, and linearises the quasiparticle equation. The weights Z are from the runs without the basis correction.", "The DFT code gives the quasiparticle levels and their correction for the basis, and our own scripts extrapolate them in k-points and interpolate them onto a denser mesh of k-points."]}, "run_times": {"this_property": ["G₀W₀@r²SCAN quasiparticle energies with their ground state (8 atoms, 32 k-points, 504 bands, 100 eV screening cutoff): 68 s on 4 vCPUs (Intel Xeon).", "G₀W₀@r²SCAN quasiparticle energies with their ground state (8 atoms, 64 k-points, 504 bands, 100 eV screening cutoff): 65 s on 16 vCPUs (Intel Xeon).", "G₀W₀@r²SCAN quasiparticle energies without the basis correction, with their ground state (8 atoms, 64 k-points, 504 bands, 100 eV screening cutoff): 5.5 min on 4 vCPUs (Intel Xeon).", "G₀W₀@r²SCAN quasiparticle energies with the basis correction, with their ground state (8 atoms, 64 k-points, 338 bands, 100 eV screening cutoff): 5.0 min on 4 vCPUs (Intel Xeon).", "r²SCAN single point, 2 runs (8 atoms): 7 s (48 k-points) and 19 s (192 k-points) on 4 vCPUs (AMD EPYC).", "r²SCAN single point with band energies, 2 runs (8 atoms, 48 k-points): 14 s (bands at 20 k-points) and 38 s (bands at 41 k-points) on 4 vCPUs.", "r²SCAN+SOC single point with band energies (8 atoms, 48 k-points, with a search for the band edges over many further k-points): 17 s on 16 vCPUs (Intel Xeon).", "Together these used 74 vCPU-minutes."]}}